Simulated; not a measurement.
{"formula": "SrC2O2N2", "space_group": "R3c", "property": "lattice thermal conductivity", "of": {"temperature_K": 600}, "method": {"name": "the phonons' Boltzmann equation with three-phonon, four-phonon and isotope scattering, and wave-like tunnelling between branches, on forces from r²SCAN", "program": "The DFT code, phono3py 4.13 and FourPhonon 1.3, with our own scripts for the force constants", "known_error": "In our tests near 300 K, some in PBEsol, crystals that were too anharmonic for this method or had imaginary modes came out at 0.3 to 4 times the measured value."}, "notes": ["An element's sites are numbered in the order in which the structure lists them.", "Wavevectors q are in the reciprocal axes of the conventional cell.", "The remaining notes are on the crystal's structure and ground state.", "The gap in r²SCAN is typically 20 to 30% too narrow, by our tests."], "caution": "Some of these results are doubtful; see the notes after them.", "structure": {"cell": {"a": 11.914, "c": 12.56}, "sites": [["Sr", "18b", 0.0049, 0.3573, 0], ["C", "18b", 0.1204, 0.022, 0.1416], ["C", "18b", 0.1263, 0.0423, 0.8811], ["O", "18b", 0.141, 0.4278, 0.8132], ["O", "18b", 0.1704, 0.4175, 0.5421], ["N", "18b", 0.023, 0.1247, 0.6405], ["N", "18b", 0.0442, 0.1306, 0.3827]], "relaxed_in": "r²SCAN", "starting_structure": "a measured one from the Crystallography Open Database"}, "values": {"conductivity_W_per_m_K": null}, "ground_state": {"method": "r²SCAN", "program": "dft", "energy_above_hull_meV_per_atom": 0, "magnetic_order": "none"}, "notes_on_the_results": {"notes": ["The conductivity isn't settled, since at 600 K the calculated widths of its phonons are on average 16.1% of their frequencies, counting none as over 100%, and we trust this perturbation theory only up to 8%. Without four-phonon scattering, whose calculated rates are unsure once they are so high, the mean width would be 8.5%. The fitted force constants give no imaginary phonon.", "The solution itself came to 0.77 W/(m K), as a mean over directions. That and the figures below may be far off, and count as no values. In our tests, crystals that were too anharmonic mostly came out at 0.4 to 0.9 times their measured conductivities, but CuI at 4 times. The force constants were fitted to the forces in 48 randomly displaced supercells, with Born charges found by perturbation theory with r²SCAN.", "By direction, the solution came to 0.89 W/(m K) in the plane of a and b, and 0.52 along c.", "The heat capacity is 2.65 MJ/(m³ K). In displacements as large as classical thermal motion's, the cubic forces are 16% of the harmonic ones. The strongest bonds set that figure, which says little of a loosely held atom. Over all the modes, most of which carry little heat, the phonons' widths are on average 16.1% of their frequencies, and would be 8.5% without four-phonon scattering. Four-phonon collisions make 39% of the scattering of those that carry the heat.", "Half of the heat is carried by phonons below 138 cm⁻¹, and nine tenths below 1510, in a spectrum that reaches 1593 and whose widest gap runs from 852 to 998. Half is carried by free paths of over 0.36 nm, in modes that hold 5.2% of the heat capacity. Half is carried by phonons that are faster than 1.3 km/s, and half by those that live longer than 0.25 ps. These medians follow whichever modes still carry the heat, so more scattering can raise them.", "By frequency, in steps of 200 cm⁻¹ from zero, the shares of the heat are 60, 13, 0, 3, 10, 0, 0 and 14%. By branch, counted from the lowest at each wavevector, the first 6 carry 11, 10, 4, 2, 2 and 2%, and the other 120 together 69%.", "These are the 8 modes with the largest shares of the heat on this mesh of 225 wavevectors, each with its number of equivalent wavevectors, its frequency, speed and lifetime, and their joint share: branch 1 at q = (1/5, 0, 0), ×6, 8 cm⁻¹, 1.3 km/s, 4.7 ps, 2.5%; branch 2 at q = (1/5, 0, 1/3), ×6, 32 cm⁻¹, 2.9 km/s, 0.66 ps, 2.1%; branch 8 at q = (1/5, 1/5, 1/3), ×12, 78 cm⁻¹, 3.8 km/s, 0.25 ps, 2.0%; branch 2 at q = (1/5, 1/5, 1/3), ×12, 37 cm⁻¹, 2.4 km/s, 0.48 ps, 1.5%; branch 122 at q = (1/5, 0, 1/3), ×6, 1532 cm⁻¹, 7.3 km/s, 0.25 ps, 1.2%; branch 2 at q = (2/5, 0, 1/3), ×6, 37 cm⁻¹, 2.7 km/s, 0.57 ps, 1.1%; branch 9 at q = (2/5, 0, 0), ×6, 87 cm⁻¹, 3.4 km/s, 0.35 ps, 1.1%; branch 1 at q = (1/5, 0, 1/3), ×6, 25 cm⁻¹, 2.1 km/s, 0.61 ps, 1.0%. The modes nearest Γ also stand for the longer waves that the mesh misses, so their shares, and those of the lowest frequencies, depend on the mesh. The four-phonon rates are sampled at random, so the lifetime and share of a mode that is scattered mostly that way can be far off.", "It would be 14% higher without four-phonon scattering, 1% higher with one isotope of each element, and the same by relaxation times. Tunnelling between modes gives 87% of it, or 0.67 W/(m K), which is left out of the shares of the heat above. In grains of 100 nm, whose walls scatter every phonon, it is 0.76 W/(m K), or 99% as much. Of the heat in those grains, tunnelling aside, half is carried below 138 cm⁻¹ and nine tenths below 1510, and the lowest three branches carry 24%. With the bulk crystal's tunnelling, the conductivity within such a grain is 0.89 W/(m K) along a, 0.89 along b and 0.52 along c. Tunnelling isn't calculated again for the mean values without four-phonon scattering, with one isotope of each element and in grains, but is held at 0.67 W/(m K).", "By the fitted force constants, the lowest optical mode at Γ is 43 cm⁻¹, with 50% of its kinetic energy on Sr, 32% on O (27% on O2) and 10% on N; and the lowest mode of the waves that double the cell, at q = (0, 1/2, 1), is 27 cm⁻¹, moving the atoms mostly along c, with 41% of its kinetic energy on Sr, 34% on O (21% on O2 and 13% on O1), 14% on N and 10% on C. Under 40 cm⁻¹ the fit can be off by tens of cm⁻¹, and can hide a weak instability.", "At 600 K its phonons are strongly damped. Heat then also shifts their frequencies, which is left out, and can change the value by a third or more.", "A separate calculation of its harmonic spectrum, by frozen waves, found no imaginary mode at its own wavevectors."]}, "run_times": {"this_property": ["Drawing of randomly displaced supercells: 4 s on 4 vCPUs (Intel Xeon).", "r²SCAN single point, 52 runs: from 10 s (168 atoms, 1 k-point) to 53 s (210 atoms, 4 k-points) on 16 vCPUs (AMD EPYC), summing to 19 min.", "r²SCAN DFPT permittivity and Born charges with their ground state (42 atoms, 3×3×3 k-mesh, further k-points of its own for the field's response): 27 s on 16 vCPUs (AMD EPYC).", "phono3py and FourPhonon, phonon Boltzmann transport with three-phonon scattering and randomly sampled four-phonon processes, after a fit of force constants to given forces (42 atoms, 225 three-phonon q-points): 20 min on 16 vCPUs (AMD EPYC).", "Together these used 11 vCPU-hours."]}}